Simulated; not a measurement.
{"formula": "Cs2ZrMo3O12", "space_group": "C2/c", "property": "electronic permittivity and Born charges", "method": {"name": "HSE06 perturbation theory, with the ions held, on the structure from r²SCAN", "program": "dft", "known_error": "In our tests of HSE06 on 19 crystals without moments, the electronic permittivity was typically 2% from the measured one, and at worst 35% too low."}, "notes": ["The indices and the reflectance, at normal incidence, hold well below the gap and above the vibrations, and the polarisability is by Clausius and Mossotti's relation. A single permittivity is a mean over directions, and the single index and the reflectance follow from the mean electronic permittivity. The principal indices are listed lowest first, and the birefringence is their spread.", "Tensors have x along a and y in the plane of a and b, and a Born tensor is that of the atom at its site's listed position, with a row for each direction of the field. An element's sites are numbered in the structure's order.", "The structure's stability wasn't tested in HSE06.", "The remaining notes are on the crystal's structure and ground state.", "In a wide-gap oxide of Ti, V, Nb, Ta, Mo or W, the gap in r²SCAN is typically 0 to 15% below the measured edge of absorption, by our tests."], "structure": {"cell": {"a": 19.447, "b": 6.986, "c": 10.843, "beta": 105.52}, "sites": [["Cs", "8f", 0.1663, 0.4656, 0.0644], ["Zr", "4a", 0, 0, 0], ["Mo", "4e", 0, 0.6111, 0.25], ["Mo", "8f", 0.1311, 0.0966, 0.3207], ["O", "8f", 0.011, 0.2427, 0.8924], ["O", "8f", 0.074, 0.4672, 0.2684], ["O", "8f", 0.077, 0.1404, 0.4316], ["O", "8f", 0.0814, 0.0972, 0.1525], ["O", "8f", 0.1665, 0.1296, 0.8548], ["O", "8f", 0.2036, 0.2484, 0.3471]], "relaxed_in": "r²SCAN", "starting_structure": "a calculated one from the Materials Cloud three-dimensional crystals database, as copied in the data set Massive Atomic Diversity"}, "values": {"electronic_permittivity": 2.91, "refractive_index": 1.71, "principal_refractive_indices": [1.684, 1.685, 1.749], "birefringence": 0.065, "reflectance_below_the_gap": 0.068, "electronic_polarisability_Å3_per_formula_unit": 33.0, "electronic_permittivity_tensor": [[2.84, 0, -0.02], [0, 2.84, 0], [-0.02, 0, 3.06]], "born_charges_e": [{"site": "Cs", "mean": 1.38, "tensor": [[1.49, 0.17, 0.08], [0.09, 1.29, 0.06], [0.07, -0.06, 1.37]]}, {"site": "Zr", "mean": 6.4, "tensor": [[5.75, -0.34, -0.59], [0.42, 5.37, -0.33], [-0.65, 0.1, 8.06]]}, {"site": "Mo1", "mean": 4.01, "tensor": [[3.17, 0, -0.26], [0, 4.54, 0], [-0.09, 0, 4.31]]}, {"site": "Mo2", "mean": 4.26, "tensor": [[4.16, -0.38, 0], [0.16, 4.05, -0.09], [-0.05, -0.03, 4.57]]}, {"site": "O1", "mean": -2.24, "tensor": [[-0.87, -0.51, 0.54], [-0.46, -2.7, 1.85], [0.55, 2.02, -3.13]]}, {"site": "O2", "mean": -1.34, "tensor": [[-1.62, 0.89, -0.13], [1.3, -1.69, 0.22], [-0.13, 0.16, -0.7]]}, {"site": "O3", "mean": -2.22, "tensor": [[-3.2, -0.36, 1.57], [-0.37, -1.23, 0.13], [1.99, 0.22, -2.23]]}, {"site": "O4", "mean": -2.32, "tensor": [[-1.33, -0.19, -1.07], [-0.32, -1.09, -0.44], [-1.51, -0.54, -4.53]]}, {"site": "O5", "mean": -1.3, "tensor": [[-1.07, -0.7, -0.24], [-0.48, -2.07, -0.4], [-0.21, -0.47, -0.76]]}, {"site": "O6", "mean": -1.44, "tensor": [[-2.03, -0.84, -0.34], [-0.81, -1.53, -0.16], [-0.34, -0.19, -0.77]]}]}, "ground_state": {"method": "r²SCAN", "program": "dft", "energy_above_hull_meV_per_atom": 0, "magnetic_order": "none"}, "run_times": {"this_property": ["HSE06 single point (36 atoms, 6 k-points): 30 s on 16 vCPUs (Intel Xeon).", "HSE06 DFPT permittivity and Born charges with their ground state (36 atoms, 6 k-points, further k-points of its own for the field's response): 2.6 min on 32 vCPUs (Intel Xeon).", "Together these used 91 vCPU-minutes."]}}